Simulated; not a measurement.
{"formula": "La2MgPt4Zn3", "space_group": "P-4m2", "property": "electric field gradients and quadrupole couplings", "method": {"name": "r²SCAN", "program": "dft", "known_error": "These runs use's own PAW data, which differ from the ground state's."}, "notes": ["The gradients are for atoms at rest. Vzz is the tensor's principal value of largest size. A coupling is the size of eQVzz/h, for the isotope's tabulated quadrupole moment Q (Stone, IAEA, INDC(NDS)-0833, 2021). A site's number counts its element's sites in the structure's order.", "Spin–orbit coupling is left out, which can move the gradients at and beside Pt. In our tests it moved some heavy elements' by next to nothing, and Bi's in Bi₂Se₃ by over half."], "caution": "Some of these results are doubtful; see the notes after them.", "structure": {"cell": {"a": 4.193, "c": 11.123}, "sites": [["La", "2g", 0, 0.5, 0.262], ["Mg", "1a", 0, 0, 0], ["Pt", "1c", 0.5, 0.5, 0.5], ["Pt", "1d", 0, 0, 0.5], ["Pt", "2g", 0, 0.5, 0.8541], ["Zn", "1b", 0.5, 0.5, 0], ["Zn", "2g", 0, 0.5, 0.6267]], "relaxed_in": "r²SCAN", "starting_structure": "a calculated one from the Alexandria database"}, "values": {"sites": {"La": {"Vzz_1e21_V_per_m2": 2.36, "asymmetry": 0.39, "isotope": "139La", "quadrupole_coupling_size_MHz": 11.8, "highest_NQR_line_MHz": 2.48}, "Mg": {"Vzz_1e21_V_per_m2": -0.13, "asymmetry": 0.0, "isotope": "25Mg", "quadrupole_coupling_size_MHz": 0.603, "highest_NQR_line_MHz": 0.181}, "Pt1": {"Vzz_1e21_V_per_m2": 15.7, "asymmetry": 0.0, "Vzz_axis": "along c"}, "Pt2": {"Vzz_1e21_V_per_m2": 15.3, "asymmetry": 0.0, "Vzz_axis": "along c"}, "Pt3": {"Vzz_1e21_V_per_m2": -22.2, "asymmetry": 0.4, "Vzz_axis": "along c (towards a neighbouring Zn)"}, "Zn1": {"Vzz_1e21_V_per_m2": -0.06, "asymmetry": 0.0, "isotope": "67Zn", "quadrupole_coupling_size_MHz": 0.188, "highest_NQR_line_MHz": 0.056}, "Zn2": {"Vzz_1e21_V_per_m2": -4.89, "asymmetry": 0.02, "isotope": "67Zn", "quadrupole_coupling_size_MHz": 14.4, "highest_NQR_line_MHz": 4.32}}}, "ground_state": {"method": "r²SCAN", "program": "dft", "energy_above_hull_meV_per_atom": 40, "magnetic_order": "none"}, "notes_on_the_results": {"notes": ["By Löwdin's projections in the DFT code, Pt1's d orbitals hold 9.19 electrons, and dxy + dx²−y² − (dxz + dyz)/2 − dz² is −0.03, with z along the axis of Vzz; Pt2's d orbitals hold 9.19 electrons, and dxy + dx²−y² − (dxz + dyz)/2 − dz² is −0.03, with z along the axis of Vzz; Pt3's d orbitals hold 9.29 electrons, and dxy + dx²−y² − (dxz + dyz)/2 − dz² is −0.01, with z along the axis of Vzz. These counts move charge from anions to cations, so they compare only between sites with like neighbours, and to about 0.03 electron. A positive imbalance makes Vzz more positive, but uneven p orbitals, which aren't counted, often outweigh it.", "The gradient at Pt1, Pt2 and Pt3 is what is left of large parts that cancel.", "At La, Mg, Zn1 and Zn2, a coarser mesh of k-points may change the gradient by up to a quarter, or by 0.04 × 10²¹ V/m² where it is small.", "We haven't compared a gradient at Pt1, Pt2 and Pt3 with measurement, so the known error doesn't cover it."]}, "run_times": {"this_property": ["r²SCAN single point with electric field gradients (10 atoms, 1,960 k-points): 2.1 min on 4 vCPUs (Intel Xeon).", "r²SCAN single point with electric field gradients on a coarser k-mesh as a check (10 atoms, 968 k-points): 95 s on 4 vCPUs (Intel Xeon).", "r²SCAN single point (10 atoms, 432 k-points): 39 s on 4 vCPUs (AMD EPYC).", "Together these used 17 vCPU-minutes."]}}